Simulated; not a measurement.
{"formula": "SrPdIO6", "space_group": "C2", "property": "magnetic ground state among collinear orders", "method": {"name": "r²SCAN", "program": "dft", "known_error": "On insulators without a U in our tests, it told rightly whether a magnet has a net moment or is an antiferromagnet in 124 of 135, missed measured ordered moments by 0.4 μB on average, and gave an order to 9 of 22 that really have none. Its competing phases and elements may have used any of our builds. Put on one zero, their energies agreed within 0.13 meV per atom in nine of ten, but about one magnetic run in fifty ended in another state."}, "notes": ["The moments are spins alone, and a site's is that within a sphere whose radius is about 0.4 of its atom's shortest bond.", "A label such as O2 counts that element's sites, in the structure's order.", "The values with spin–orbit coupling rest on a further run, with no atom moved and the spins started along c. All the others leave it out."], "caution": "Some of these results are doubtful; see the notes after them.", "structure": {"cell": {"a": 5.38, "b": 9.026, "c": 5.326, "beta": 91.25}, "sites": [["Sr", "2a", 0, 0, 0], ["Pd", "2b", 0, 0.6708, 0.5], ["I", "2b", 0, 0.3367, 0.5], ["O", "4c", 0.1271, 0.4973, 0.7009], ["O", "4c", 0.1519, 0.2026, 0.7176], ["O", "4c", 0.2026, 0.8296, 0.6898]], "relaxed_in": "r²SCAN", "starting_structure": "a calculated one from the Alexandria database"}, "values": {"magnetic_order": "antiferromagnetic", "kind_of_order_is_decided_in_this_method": true, "net_moment_μB_per_formula_unit": 0.0, "site_moments_μB": {"Pd": [0.55, -0.55], "O2": [0.13, -0.13]}, "with_spin_orbit": {"sizes_of_spin_moments_μB": {"Pd": 0.55}}, "without_it_on_the_same_k_points": {"sizes_of_spin_moments_μB": {"Pd": 0.55}}, "list_of_orders": [{"order": "the ground state's order (spins opposed in half of the Pd–Pd pairs at 5.25 Å and none at 5.33 Å)", "energy_meV_per_magnetic_atom": -4.3}, {"order": "spins opposed in half of the Pd–Pd pairs at 5.25 Å and all at 5.33 Å", "energy_meV_per_magnetic_atom": -4.0}, {"order": "spins opposed in none of the Pd–Pd pairs at 5.25 Å and all at 5.33 Å", "energy_meV_per_magnetic_atom": -0.3}, {"order": "parallel spins", "energy_meV_per_magnetic_atom": 0}, {"order": "spins opposed in all of the Pd–Pd pairs at 5.25 Å and all at 5.33 Å", "energy_meV_per_magnetic_atom": 0.5}]}, "ground_state": {"method": "r²SCAN", "program": "dft", "energy_above_hull_meV_per_atom": 11}, "notes_on_the_results": {"notes": ["By their coarse meshes of k-points, the list's energies can be several meV off.", "Spins are opposed in half of the Pd–Pd pairs at 5.25 Å and in none at 5.33 Å. The spins form alternating (110) layers, 4.6 Å apart.", "This is the lowest state found from seven collinear starts. The list's distances and energies, per Pd, are from rougher runs with fewer k-points, on the structure relaxed from parallel spins. With the full k-points, and relaxed only where that promised a gain, this state lies 4.3 meV per Pd below parallel spins. Relaxing this order promised next to no gain, so its structure is the one to which the parallel start relaxed. The list leaves out further states, from +0.8 up.", "Without a U, the gap in r²SCAN of a compound with moments on an open d shell can be several times too narrow."]}}